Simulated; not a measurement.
{"formula": "Al5S8", "space_group": "F-43m", "property": "optical response and colour of a metal", "method": {"name": "r²SCAN", "program": "dft", "known_error": "In our tests on 21 metals, its reflectance near 633 nm missed the measured one by 4 percentage points in the median, but by 19 to 28 in copper, TiN and AuAl₂, and in an earlier test by 38 in VN."}, "notes": ["The spectrum is that of independent particles, without local fields or spin–orbit coupling. The free electrons' damping isn't calculated, but taken as 0.1 eV. The transitions between bands are smeared by 0.1 eV, and their lifetimes, which would smooth peaks and dips, are left out.", "A reflectance is a flat surface's at normal incidence, and the colour is that of its mirror reflection in daylight. They and ε are means over polarisations. The film is free-standing and has that mean ε, and the sunlight is AM1.5G. The sphere is far smaller than the wavelength, and a value for a range is a mean over photon energy.", "These are the figures of the magnetic order that is given, and can change much with that order. The plasma energy and colour can be far off if the moments are false.", "The lowest plasmon is taken as the first energy at which ε₁ rises through zero with an ε₂ under 2, or under 5 if that zero is sharp."], "caution": "The crystal's structure or ground state is in some doubt; see the notes after the results.", "values": {"unscreened_plasma_energy_of_free_electrons_eV": 1.46, "lowest_plasmon_eV": null, "interband_onset_eV": null, "reflectance_percent": {"450 nm": 16, "550 nm": 13, "633 nm": 10, "650 nm": 10}, "permittivity_at_633_nm": {"ε1": 3.8, "ε2": 0.22}, "interband_ε2": {"0.5 eV": 13, "0.75 eV": 8.7, "1 eV": 3.1, "1.25 eV": 1.7, "1.5 eV": 1.6, "2 eV": 0.16, "3 eV": 0.17, "5 eV": 2.9}, "colour_CIELAB": {"L*": 43, "a*": -3, "b*": -7, "C*": 8}, "sunlight_absorbed_by_an_opaque_piece_percent": 82, "daylight_through_a_10_nm_film_percent": 95, "absorption_of_a_small_sphere_in_water_um2_per_um3": {"400 to 700 nm": 0.71, "700 to 1350 nm": 10}, "mean_interband_ε2_from_800_to_2500_nm": 5.2}, "structure": {"cell": {"a": 9.891}, "sites": [["Al", "4a", 0, 0, 0], ["Al", "16e", 0.3827, 0.3827, 0.3827], ["S", "16e", 0.1334, 0.1334, 0.1334], ["S", "16e", 0.6205, 0.6205, 0.6205]], "relaxed_in": "r²SCAN", "starting_structure": "a calculated one from the Alexandria database"}, "ground_state": {"method": "r²SCAN", "program": "dft", "energy_above_hull_meV_per_atom": 75, "magnetic_order": "ferromagnetic"}, "notes_on_the_results": {"notes": ["The mean ε₁ first rises through zero at 1.11 eV, but with an ε₂ of 2.1 that is too damped to count as a plasmon. With such a loss a zero counts only if its width is under a fifth of its energy, and this one's width is 0.27 eV, which depends on the assumed damping. The mean ε has no plasmon up to 19 eV.", "Up to 8 eV, the mean ε₂ of the transitions between bands has a local peak of 14 at 6.9 eV. It is already over 1 at 0.3 eV, the lowest energy that is looked at, so no onset is given. But it falls under 1 higher up. Counting only energies below 5 eV, it stays there longest from 1.63 eV, and that stretch ends at 4.55 eV.", "Between 0.5 and 5 eV, a small sphere of it in water absorbs with its most prominent peak at 1.00 eV, where its cross-section for each volume is 25 μm² per μm³ and ε is −1.7 + 3.3i. The sphere's plasmon needs ε₁ near −3.5 and a small ε₂.", "The remaining notes are on the crystal's structure and ground state.", "DFT often gives a metal weak moments that the real one lacks, so this one's may not be real."]}, "run_times": {"this_property": ["r²SCAN single point with independent-particle optics (13 atoms, 7×7×7 k-mesh, 103 bands, k·p interpolation between the k-points, spin-polarised): 75 s on 4 vCPUs (AMD EPYC)."]}}